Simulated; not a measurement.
{"film": "amorphous InGaZnO₄", "defect": "an oxygen vacancy", "series": "Oxygen vacancies in amorphous InGaZnO₄, from site to site", "method": "Plane-wave PAW DFT in our DFT code, at the one k-point (¼, ¼, ¼) and at the film's own fixed lattice. r²SCAN found the structures, with the middle of a smooth cutoff at 330 eV in the searches and then at 540 eV. HSE06, DD-PBE0 and HISS are single points at those structures, at 510 eV. DD-PBE0 has 1/ε∞ = 0.276 of exact exchange, by the film's calculated ε∞, and HISS is a double range-separated hybrid. An even number of electrons was relaxed without spin, and then tested for a lower magnetic state in r²SCAN, but in the hybrids only at saddles with a narrow gap. \"HSE06, relaxed\" is no single point, but has each structure converged again in HSE06. At each charge DFT relaxed starting structures about the site, and for a full shell that stayed there a learned potential proposed more. The lowest form at the site was taken, which needn't be the lowest in the cell. Where hops were searched, it then settled, step by step, into any lower minimum that it reaches with its electrons kept, either over less than 0.2 eV or, if that minimum is no hop away, by a way no higher than its lowest hop. Values are for the settled form unless they say otherwise. A vacancy lies at that O site of the perfect film which is left over when all O are matched to those by the least movement, so it can move while trapped electrons stay on some of the same metals. An ionised one often settles at another site, and its main level then includes that move. Annealing, which wasn't done, would let an ionised one find lower sites and the glass close up further about it, and so raise its levels. A formation energy has the Fermi level at the conduction edge, counts O from ½O₂ and H from ½H₂ at rest, and has Kumagai and Oba's correction for a charge's images. A level (q/q′) is the Fermi level at which those charges tie. Levels are counted from the same method's conduction edge in the perfect cell, with its atoms at rest, so a negative one is in the gap and a positive one in the band. That edge is at Γ, from a 2×2×2 mesh. Electrons that spread over more than a quarter of the atoms are the band's, and give no value. Atoms' shares and charges, lengths and harmonic wavenumbers are r²SCAN's. A free energy adds the ideal gas and three modes for each atom that comes or goes, and no other change in the film's vibrations or edges. To see whether the glass itself had relaxed, each full shell's form was undone, with any missing O put back in the best of up to 25 holes. A form one hop away wasn't, and may include such a gain. It's the end of one of the lowest few hops, and others may end lower. In, Ga and Zn count as bonded to O within 2.65, 2.35 and 2.5 Å, and to H within 2.45, 2.2 and 2.25. A bond to O is broken or made if it passes that by 0.15 Å on both sides. Coordinates are in Å from the O, the vacant site, the H or the middle of two H.", "film's_making": "The film is modelled by 8 cubic, periodic and stoichiometric cells of 168 atoms, with no surface and no hydrogen of their own. A learned potential cooled each from a melt, at 10 K/ps from 1,900 to 700 K, at no pressure. r²SCAN relaxed the cells to zero pressure, though a cube keeps a shear stress of about 1 GPa, and aged them: it put a vacancy (neutral, and +2) or a proton at each O, or a hydride beside each metal atom, relaxed, undid that and relaxed again, and kept any form that was over 0.04 eV lower with no O–O or metal–metal bond. A wider search can still find lower ones. A sputtered or ALD film isn't made so, and its structure may differ.", "known_errors": "At 34 sites r²SCAN's search was repeated with twice the effort and another seed. Of their 60 forms, 49 kept their energy within 0.05 eV. Seven came out lower, by up to 0.4 eV (about 30% of r²SCAN's gap), and four higher, by up to 0.75. Forms in five compositions were relaxed again in cells eight times as large, in r²SCAN at the lower cutoff and with no new search. Some bare vacancies then gave their electrons to the band, and fell by 0.4 to 1.5 eV (30% of r²SCAN's gap or more), so the small cell can hold forms that a film wouldn't. They were all three neutral ones whose filled level lay within 0.3 eV of the conduction edge, three of 13 from there to 0.7, and seven of nine at +1 within 0.6, but none of 13 deeper forms. With electrons kept at the defect, 39 levels moved by 0.05 eV (root mean square; 4% of that gap), and 81 formation energies by 0.06, but 20 others, in which more than five atoms move over 0.5 Å, by 0.18 (15%). At the same structures, 16 r²SCAN levels differed in VASP by 0.04 eV, and 40 formation energies by 0.07 (root mean squares; 3 and 5% of the gap). From each method's conduction edge, 29 levels lay on average 0.57 eV higher in r²SCAN than in the RPA with G₀W₀'s edge, and 0.40 higher in HSE06 (19 and 14% of G₀W₀'s gap). DD-PBE0's and HISS's differed from the RPA's by 2 and 5% of it (root mean squares), though their gaps are 17% wider. Where the ionised vacancy barely stays at its site, how far it settles depends on the search. ", "lab_check": "We found no measured thermodynamic level or formation energy of this defect in an amorphous film, so those and their trends with composition are unchecked. In crystalline ZnO, each method makes the vacancy deep, with no stable +1 charge, as is observed. Its filled level's depth there was 32% (1.0 eV) less than its absorption peak's energy in HSE06, which misses our bar of 0.8 eV, and 9 to 11% less in DD-PBE0 and HISS. With no bar set, 53 neutral vacancies' filled levels in amorphous InGaZnO₄ were compared with the mean optical depths of states in two sorts of transistor, which were put down to vacancies only by comparison with DFT. On average HSE06's were 17 and 31% too shallow, DD-PBE0's 36 and 13% too deep, and HISS's within 15%. HSE06's gap of amorphous InGaZnO₄ is 21% under measured ones, and DD-PBE0's and HISS's are 8 to 9% over.", "cell": {"atoms": "In24 Ga24 Zn24 O96", "side_Å": 12.93, "film's_density_g/cm³": 5.84}, "site": "cell 1, site 98 (InGaZn), an O that was chosen at random, apart from its cell's others", "that_O_in_the_perfect_film": {"its_metals_(and_how_many_O_each_has)": "Ga at 1.89 Å (5 O), Zn at 1.95 Å (4 O), In at 2.12 Å (6 O)", "Bader_charge_e": -1.3, "electron's_potential_energy_over_the_mean_at_O_eV": -0.01, "atoms_within_3.5_Å_xyz": "O 0.00 0.00 0.00; Ga -0.09 0.82 -1.70; Zn 1.59 0.24 1.09; In -0.65 -1.99 -0.35; Ga -2.03 0.23 1.20; O -0.87 -1.00 -2.36; O 0.70 2.53 -0.74; O -2.63 -0.83 -0.17; O -1.81 2.05 0.90; Ga -0.11 2.82 0.89; O -1.15 -0.31 2.75; O 0.94 1.90 2.13; O -1.78 1.62 -1.93; O 3.03 0.86 -0.05; O 1.20 -2.82 -0.74; O 2.10 -1.11 2.34"}, "cell's_gap_eV": {"r²SCAN": 1.29, "HSE06": 2.4, "DD-PBE0": 3.35, "HISS": 3.29, "HSE06, relaxed": 2.44}, "calculated_static_permittivity_in_the_correction": 13.1, "charges": [{"charge": "+2", "starting_structures": "29, of which 11 went to another place or bonding", "has_settled_at_another_O_site": {"its_metals_(and_how_many_O_each_has)": "Ga at 1.86 Å (4 O), Zn at 2.18 Å (4 O), In at 2.26 Å (6 O), In at 2.29 Å (5 O)", "Bader_charge_e": -1.3, "electron's_potential_energy_over_the_mean_at_O_eV": 0.02}, "from_the_chosen_site_Å": 3.0, "film's_change": {"furthest_move": "O by 1.80 Å", "move_over_0.5_Å": "3 O and 1 Zn", "bonds_broken": "2 In–O and 4 Zn–O", "bonds_made": "2 In–O, 1 Ga–O and 3 Zn–O"}, "atoms_within_3.5_Å_xyz": "O 0.77 -0.04 -1.63; Ga -0.97 0.57 -1.72; O 1.32 -0.13 1.81; In 1.06 1.86 1.15; O -2.30 0.68 -0.42; Zn -2.25 -0.24 1.34; In 1.97 -1.85 0.65; Zn 2.70 0.54 -1.53; O 2.09 2.27 -0.69; O -0.70 2.36 -2.00; O 1.12 -2.91 -0.91; O -1.57 -1.72 2.28; O -0.73 2.99 1.11; In 0.56 -1.70 -2.88", "formation_energy_eV": {"r²SCAN": 3.25, "HSE06": 3.47, "DD-PBE0": 4.34, "HISS": 4.59, "HSE06, relaxed": 3.52}, "of_which_the_images'_correction_in_r²SCAN_eV": 0.4, "a_lower_form_one_hop_away": {"hop": "the vacancy moves", "barrier_in_r²SCAN_eV": 0.32, "formation_energy_eV": {"r²SCAN": 2.52, "HSE06": 2.56, "DD-PBE0": 3.37, "HISS": 3.34, "HSE06, relaxed": 2.6}}, "formation_energy_at_the_chosen_site,_before_it_settles_eV": {"r²SCAN": 3.83, "HSE06": 4.06, "DD-PBE0": 4.92, "HISS": 5.14, "HSE06, relaxed": 4.11}}, {"charge": "+1", "starting_structures": "4, of which 4 gave electrons to the conduction band", "no_form": "r²SCAN found none here, and the hybrids weren't tried."}, {"charge": "0", "starting_structures": "38, of which 5 gave electrons to the conduction band", "trapped_electrons": {"of_the_highest_filled_level": "Zn with 3 O has 17% (and gains 0.41 e), Ga with 4 O has 15% (and gains 0.49 e), In with 5 O has 9% (and gains 0.30 e)", "closest_of_those_metals": "Zn–Ga at 2.91 Å, against 3.31 in the perfect film"}, "film's_change": {"furthest_move": "Zn by 0.58 Å", "move_over_0.5_Å": "1 Zn", "bonds_broken": "1 Zn–O", "bonds_made": "1 Zn–O"}, "atoms_within_3.5_Å_xyz": "Zn 1.42 0.16 0.76; Ga -0.01 0.76 -1.70; In -0.57 -1.83 -0.23; Ga -2.18 0.25 1.40; O -2.50 -0.84 0.02; O -0.89 -0.96 -2.36; O 0.72 2.53 -0.70; O -1.79 1.99 0.91; O 0.92 1.81 2.09; Ga -0.11 2.81 0.92; O -1.69 1.64 -1.89; O -1.22 -0.31 2.87; O 3.02 0.84 -0.11; O 1.19 -2.83 -0.78; O 2.06 -1.06 2.17", "trapped_electrons'_Kohn–Sham_level_eV": {"r²SCAN": -0.58, "HSE06": -1.13, "DD-PBE0": -1.96, "HISS": -1.6, "HSE06, relaxed": -1.21}, "formation_energy_eV": {"r²SCAN": 4.17, "HSE06": 4.0, "DD-PBE0": 4.08, "HISS": 4.52, "HSE06, relaxed": 3.99}}], "level_(+2/0)_from_the_conduction_edge_eV": {"r²SCAN": 0.46, "HSE06": 0.26, "DD-PBE0": -0.13, "HISS": -0.03, "HSE06, relaxed": 0.24}, "that_level_with_the_lower_forms_one_hop_away_eV": {"r²SCAN": 0.83, "HSE06": 0.72, "DD-PBE0": 0.35, "HISS": 0.59, "HSE06, relaxed": 0.7}, "stable_charge_at_the_conduction_edge,_before_any_hop": {"r²SCAN": "+2", "HSE06": "+2", "DD-PBE0": "0", "HISS": "0", "HSE06, relaxed": "+2"}, "those_methods_agree_on_it": false, "levels_with_every_charge_at_the_chosen_site_eV": {"(+2/0)": {"r²SCAN": 0.17, "HSE06": -0.03, "DD-PBE0": -0.42, "HISS": -0.31, "HSE06, relaxed": -0.06}}, "repeats": [{"method": "r²SCAN in VASP 6.6.1, with its usual PAW potentials (In_d, Ga_d, Zn, O and H), at 600 eV and at the same k-point and structures. Where a filled level lies within 0.5 eV of the conduction edge, the lower of a singlet and a triplet is taken. A charged cell's PBEsol start warns of BRMIX, as it begins from neutral atoms. The gases, the alignment, the gap and the edge are VASP's own, the last two from a run at Γ alone.", "cell's_gap_eV": 1.25, "formation_energy_by_charge_eV": {"+2": 3.28, "0": 4.2}, "level_(+2/0)_from_the_conduction_edge_eV": 0.46}], "notes": ["At charge +2, the film doesn't go back once the defect is undone, but in r²SCAN stays 0.06 eV over where it began.", "In DD-PBE0 and HISS, the other charge is the stable one after that hop."], "note_on_the_runs": "A run of rough relaxations has up to four, with the time of all and the steps of the longest.", "run_times": ["rough r²SCAN relaxations of a search, in our DFT code, 20 runs (167 to 168 atoms): 51 to 660 s each on 4 vCPUs (AMD EPYC, Intel Xeon).", "relaxations with a learned potential, and not DFT, 2 runs (167 atoms): 6 to 8 s each on one shared H100.", "rough r²SCAN relaxations of a search, in our DFT code, 12 runs (167 to 168 atoms): 53 to 588 s each on 8 vCPUs (AMD EPYC).", "r²SCAN relaxation and single point, in our DFT code, 6 runs (167 to 168 atoms): 196 to 252 s each on 8 vCPUs (AMD EPYC).", "single points in HSE06, DD-PBE0, HISS, with the search for lower states, in our DFT code, 4 runs (167 to 168 atoms): 38 to 60 s each on one H200.", "HSE06 relaxation and single point, in our DFT code, 4 runs (167 to 168 atoms): 20 to 40 s each on one H200.", "the molecule O₂ in each method, in our DFT code (2 atoms): 231 s on 8 vCPUs (AMD EPYC).", "r²SCAN force constants by finite differences, in our DFT code (168 atoms): 247 s on 8 vCPUs (AMD EPYC).", "single points in r²SCAN, HSE06, DD-PBE0, HISS, with the search for lower states, in our DFT code (168 atoms): 117 s on one H200.", "single points in HSE06, with the search for lower states, in our DFT code (168 atoms): 53 s on one H200."]}